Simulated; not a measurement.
{"formula": "Bi2NiO6", "space_group": "P4_2/mnm", "property": "core-level shift in X-ray photoemission", "of": {"line": "O 1s", "reference": "IrO₂, in space group 136"}, "method": {"name": "r²SCAN without a U or spin–orbit coupling, with a core electron taken out of one atom in a supercell of 72 atoms, and the valence electrons relaxed (ΔSCF). Our own script subtracts the reference crystal's result", "program": "VASP 6.6.1", "known_error": "Our only tests on magnets were ten lines of Fe, Co, Ni, NiO, Co₃Sn₂S₂, CuBi₂O₄ and VN (to which r²SCAN gives moments), of which divalent Cu's lay 1.5 eV below the measured one, and the others from 0.7 below to 0.4 above, while in ionic oxides without moments most lines were about 1 eV too high."}, "notes": ["The spins were started in the crystal's antiferromagnetic order, but without its U. The reference, IrO₂, is calculated with no moments allowed, so any shift includes what the moments themselves do.", "The sites of O are numbered as the structure lists them, and a value without a site is the mean over its atoms.", "A positive shift is a higher binding energy than the reference's. The initial-state part is from the level's depth in the ground state, and the screening part is positive where the hole is screened less well than in the reference. Satellites, vibrations and surfaces are left out.", "The level's depth is from the crystal's own cell, and the screening part from two runs of the supercell with the same settings, with the hole and without. There the hole's atom is a species of its own, and the others may have softer PAW files.", "The reference was calculated at its measured structure.", "The remaining notes are on the crystal's structure and ground state.", "In our tests on oxides of divalent Mn or Ni, the gap in r²SCAN with a U was mostly too narrow, by up to 1.8 eV.", "r²SCAN+U can choose the wrong magnetic order, or give one to a crystal that really has none."], "caution": "Some of these results are doubtful; see the notes after them.", "values": {"binding_energy_from_the_fermi_level_eV": 528.07, "binding_energy_shift_eV": -1.93, "initial_state_part_eV": -2.23, "screening_part_eV": 0.31, "binding_energy_from_the_fermi_level_by_site_eV": {"O1": 528.05, "O2": 528.09}, "binding_energy_shift_by_site_eV": {"O1": -1.95, "O2": -1.91}, "initial_state_part_by_site_eV": {"O1": -2.19, "O2": -2.25}, "screening_part_by_site_eV": {"O1": 0.25, "O2": 0.34}, "counted_from": "the Fermi level", "reference_counted_from": "the Fermi level"}, "structure": {"cell": {"a": 4.83, "c": 9.727}, "sites": [["Bi", "4e", 0, 0, 0.3329], ["Ni", "2a", 0, 0, 0], ["O", "4f", 0.3012, 0.3012, 0], ["O", "8j", 0.309, 0.309, 0.3366]], "relaxed_in": "r²SCAN+U (U = 2.4 eV on Ni)", "starting_structure": "a calculated one from the Materials Project"}, "ground_state": {"method": "r²SCAN+U", "program": "our DFT code", "energy_above_hull_meV_per_atom": 13, "magnetic_order": "antiferromagnetic"}, "notes_on_the_results": {"notes": ["A magnetic oxide or halide that has no gap here may be a false metal, whose orbitals can rearrange throughout the supercell once the hole lowers the symmetry, and so make the hole too cheap. A cell of 36 atoms gives the same cost within 0.1 eV, which shows no sign of such a rearrangement. It doesn't tell whether the real crystal has a gap.", "The crystal has too few states at the Fermi level to take the hole's electron, so the supercell is left charged, with no correction for that. The energies may be too low by 0.1 to 0.3 eV.", "Its ground state has a gap, but any that it has in VASP's r²SCAN is too narrow to be told from none on this mesh, so it is treated as a metal.", "The remaining notes are on the crystal's structure and ground state.", "The ground state's band edges weren't searched for again with spin–orbit coupling, so its gap with that may be too wide."]}, "run_times": {"this_property": ["VASP, r²SCAN ground state with its core levels, 2 runs: 61 s (6 atoms, 1,408 k-points) and 41 min (36 atoms, 192 k-points, spin-polarised) on 16 vCPUs.", "VASP, r²SCAN ΔSCF core-level binding energy from a ground state and a core-hole run, 7 runs: from 15 min (48 atoms, 75 k-points) to 61 min (72 atoms, 36 k-points, spin-polarised) on 16 vCPUs, summing to 3.9 h.", "Together these used 73 vCPU-hours.", "Its runs, timed or not, include those on its reference."]}}